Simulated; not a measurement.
{"formula": "NaH2PO4·2H2O", "space_group": "P2_12_12_1", "property": "band gap", "method": {"name": "HSE06, without phonons or spin–orbit coupling, but for the values that name the coupling", "program": "dft"}, "structure": {"cell": {"a": 6.548, "b": 7.183, "c": 11.259}, "sites": [["Na", "4a", 0.2175, 0.1091, 0.4216], ["H", "4a", 0.0143, 0.4347, 0.3766], ["H", "4a", 0.0159, 0.0959, 0.6518], ["H", "4a", 0.0936, 0.4713, 0.5039], ["H", "4a", 0.1244, 0.6495, 0.2556], ["H", "4a", 0.1427, 0.4709, 0.1802], ["H", "4a", 0.2252, 0.2654, 0.9669], ["P", "4a", 0.0419, 0.7839, 0.6517], ["O", "4a", 0.0236, 0.3785, 0.4554], ["O", "4a", 0.0452, 0.5453, 0.2264], ["O", "4a", 0.0528, 0.7741, 0.7847], ["O", "4a", 0.0687, 0.9872, 0.6022], ["O", "4a", 0.1823, 0.2204, 0.8846], ["O", "4a", 0.1977, 0.6653, 0.5861]], "relaxed_in": "r²SCAN", "starting_structure": "a measured one from the Crystallography Open Database"}, "values": {"band_gap_eV": 7.24, "gap_type": "direct", "valence_top_at": "Γ", "conduction_bottom_at": "Γ", "least_direct_gap_eV": 7.24, "band_gap_with_spin_orbit_eV": 7.24}, "ground_state": {"method": "r²SCAN", "program": "dft", "energy_above_hull_meV_per_atom": 0, "band_gap_eV": 6.02, "magnetic_order": "none"}, "notes_on_the_results": {"notes": ["Spin–orbit coupling doesn't change the gap in r²SCAN on this structure, and so is taken not to change HSE06's."], "on_the_method": {"known_error": "In our tests on 19 crystals other than halides to which it gave over 6 eV, HSE06 missed the measured gap, mostly an edge of absorption, by 0.65 eV on average, and was usually too narrow."}}, "run_times": {"this_property": ["HSE06 single point with band energies (56 atoms, 12 k-points, bands at 6 k-points): 57 s on 16 vCPUs (AMD EPYC).", "r²SCAN+SOC single point with band energies (56 atoms, 18 k-points, with a search for the band edges over many further k-points): 2.7 min on 16 vCPUs (AMD EPYC).", "Together these used 58 vCPU-minutes.", "Of these, the runs added for a study of the band edges with spin–orbit coupling (methods run: r²SCAN+SOC) used 43 vCPU-minutes.", "A calculation may also rest on runs that weren't added for it."]}}